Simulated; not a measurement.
{"formula": "InSbSe", "space_group": "Pm", "property": "relaxed structure and formation energy", "method": {"name": "r²SCAN+rVV10", "program": "dft", "known_error": "On layered crystals in our tests, it missed measured formation enthalpies by 0.08 eV per atom and volumes by 1.9% on average. Its competing phases and elements may have used any of our builds. Put on one zero, their energies agreed within 0.13 meV per atom in nine of ten, but about one magnetic run in fifty ended in another state."}, "notes": ["A learned potential took the relaxation's first steps, and DFT finished it. No distortion of lower symmetry was looked for, except any that an order of spins or orbitals brings, so the crystal may be unstable against one.", "The values with spin–orbit coupling rest on a further run, with no atom moved. All the others leave it out.", "The hull is built from a list of measured and predicted phases of these elements, in the same method. Most of those were relaxed by a learned potential and then loosely by DFT, which in a few left the potential's cell as it was.", "A label such as In1 counts that element's sites, in the structure's order.", "The formation energy is relative to fcc In, rhombohedral Sb and trigonal Se.", "Our list of phases has no other structure of this formula, so none was compared.", "Without spin–orbit coupling, a narrow gap in r²SCAN+rVV10 of a compound of Sb, Te, Hg or Tl can be too wide as well as too narrow."], "values": {"formation_energy_eV_per_atom": -0.408, "energy_above_hull_meV_per_atom": 29, "cohesive_energy_eV_per_atom": 3.12, "band_gap_eV": 1.06, "gap_is_direct": false, "least_direct_gap_eV": 1.37, "density_g_per_cm3": 5.23, "volume_Å3_per_atom": 33.38, "magnetic_order": "none", "formation_energy_with_spin_orbit_eV_per_atom": -0.407, "band_gap_with_spin_orbit_eV": 1.03, "least_direct_gap_with_spin_orbit_eV": 1.33, "dimensions_of_bonding": 2, "is_polar": true, "nearest_neighbours_Å": {"In–Se": 2.63, "In–Sb": 2.81}, "neighbours": {"In1": "3 Se (1 at 2.63 and 2 at 2.65 Å) and 1 Sb at 2.83 Å [InSe₃Sb tetrahedron, angles 98 to 122°]", "In2": "3 Se (2 at 2.64 and 1 at 2.65 Å) and 1 Sb at 2.81 Å [InSe₃Sb, with angles of 97, 101, 113 and 122°]", "Sb1": "1 In at 2.83 Å and 2 Sb at 2.85 Å", "Sb2": "1 In at 2.81 Å and 2 Sb at 2.85 Å", "Se1": "3 In (1 at 2.63 and 2 at 2.64 Å) [SeIn₃ trigonal pyramid]", "Se2": "3 In at 2.65 Å [SeIn₃ trigonal pyramid]"}, "shortest_distances_of_other_pairs_Å": {"In–In": 3.73}, "lowest_mixture_of_other_formulas": [{"formula": "InSe", "space_group": "R3m", "share_of_atoms": 0.667, "formation_energy_eV_per_atom": -0.654, "structure_is_from": "the Materials Project"}, {"formula": "Sb", "share_of_atoms": 0.333}], "energy_above_that_mixture_meV_per_atom": 29}, "structure": {"cell": {"a": 6.799, "b": 4.072, "c": 7.56, "beta": 106.9}, "sites": [["In", "1a", 0, 0, 0], ["In", "1b", 0.4662, 0.5, 0.0224], ["Sb", "1a", 0.2002, 0, 0.3854], ["Sb", "1b", 0.4986, 0.5, 0.401], ["Se", "1a", 0.5966, 0, 0.864], ["Se", "1b", 0.0806, 0.5, 0.8069]], "relaxed_in": "r²SCAN+rVV10", "before_relaxation": {"source": "a calculated one from the Alexandria database", "space_group": "Pm", "cell": {"a": 6.97, "b": 4.125, "c": 7.834, "beta": 106.82}, "sites": [["In", "1a", 0, 0, 0], ["In", "1b", 0.4648, 0.5, 0.0198], ["Sb", "1a", 0.2012, 0, 0.3762], ["Sb", "1b", 0.4937, 0.5, 0.3898], ["Se", "1a", 0.5994, 0, 0.8671], ["Se", "1b", 0.0825, 0.5, 0.812]]}}, "notes_on_the_results": {"notes": ["Through its 3 Se, each In shares corners with 6 In (In–Se–In 89 to 106°). That count leaves out Sb.", "The strongest bonds, judged by their lengths, form layers, and the shortest contact between those is Sb–Se at 3.83 Å.", "The relaxed crystal is itself among the listed phases, one from Alexandria.", "No moments survive from a start with parallel spins.", "The band gap is indirect, from the zone-boundary point k = (0.5, 0, 0) to Γ. The least direct gap lies at Γ. Here k is in the reciprocal axes of the conventional cell."]}, "run_times": {"relaxation_and_ground_state": ["The learned potential PET-MAD, first guess at the structure, which DFT may not use (6 atoms): 12 s on 4 vCPUs (AMD EPYC).", "r²SCAN+rVV10 single point, 2 runs (6 atoms): 4 s (32 k-points) and 9 s (50 k-points, spin-polarised) on 4 vCPUs (AMD EPYC).", "r²SCAN+rVV10 relaxation (6 atoms, 50 k-points, 9 steps): 16 s on 4 vCPUs (AMD EPYC).", "r²SCAN+rVV10 relaxation (6 atoms, 200 k-points, 7 steps): 24 s on 16 vCPUs (Intel Xeon).", "r²SCAN+rVV10 single point with band energies, 2 runs (6 atoms, 50 k-points): 7 s (bands at 32 k-points) and 12 s (bands at 103 k-points) on 4 vCPUs (AMD EPYC).", "r²SCAN+rVV10+SOC single point with band energies (6 atoms, 32 k-points, bands at 14 k-points): 10 s on 16 vCPUs (AMD EPYC).", "Together these used 13 vCPU-minutes."]}}